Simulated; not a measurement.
{"material": "amorphous La₃₀Zr₂₉Al₂₄Hf₁₇ oxide", "nominal_atomic_percent": {"Al": 8.79, "Hf": 6.23, "La": 10.99, "O": 63.37, "Zr": 10.62}, "how_its_cells_were_made": "The learned potential PET-MAD-S 1.6 cooled 6 melts of about 101 atoms (starting temperature 3800 to 4500 K) at 84 to 98 K/ps, with its pressure corrected to DFT's, to 45% of their starting temperature, and then to 300 K in a few ps. VASP, in r²SCAN+rVV10 without spin, then relaxed each glass's atoms and volume at 0 K. Springs kept the hot anions from pairing. So fast a quench leaves more disorder than a real glass has, and the composition may really crystallise or unmix.", "cell": "Number 4 of 6. One cell's values scatter about the glass's.", "atoms_in_the_cell": {"Al": 9, "Hf": 7, "La": 11, "O": 66, "Zr": 11}, "structure": {"method": "A learned potential's quench, last relaxed in r²SCAN+rVV10 by our DFT code.", "cubic_cell_side_angstrom": 11.126, "positions_angstrom": {"Al": [[2.41, 3.02, 9.88], [7.75, 2.09, 2.28], [9.53, 6.82, 5.01], [5.76, 6.63, 10.7], [3.78, 8.02, 4.27], [3.68, 8.93, 6.63], [10.24, 3.87, 5.89], [8.98, 10.35, 1.69], [4.7, 0.87, 6.28]], "Hf": [[5.28, 3.62, 8.66], [5.96, 0.35, 3.43], [10.88, 6.25, 8.19], [0.5, 5.58, 11.11], [2.14, 0.05, 7.92], [5.55, 9.18, 8.62], [2.78, 0.22, 4.06]], "La": [[7.19, 7.51, 2.93], [4.83, 3.91, 4.02], [8.72, 7.91, 10.47], [7.06, 6.21, 7.08], [10.46, 1.1, 4.12], [8.61, 4.05, 9.83], [2.08, 8.44, 10.07], [7.57, 0.52, 9.73], [0.5, 8.77, 2.4], [1.44, 5.76, 4.56], [3.92, 0.35, 0.33]], "O": [[4.11, 10.84, 2.61], [3.71, 9.64, 4.93], [6.62, 2.58, 10.0], [6.59, 4.44, 5.39], [4.89, 7.09, 3.32], [2.16, 4.3, 0.0], [3.02, 10.57, 9.57], [3.05, 3.97, 8.39], [1.62, 6.99, 0.94], [10.93, 4.61, 9.5], [1.64, 1.8, 0.15], [5.67, 8.54, 6.55], [9.53, 5.6, 0.46], [2.74, 4.8, 2.88], [1.62, 1.6, 3.14], [1.62, 1.98, 8.58], [1.9, 9.39, 7.01], [10.89, 3.18, 7.34], [4.19, 7.28, 0.07], [0.28, 4.48, 1.86], [2.73, 1.24, 6.21], [5.71, 10.34, 10.24], [9.91, 1.76, 10.17], [6.21, 1.4, 1.41], [4.14, 2.57, 10.2], [1.22, 5.41, 6.87], [3.19, 4.33, 5.7], [9.13, 8.64, 2.01], [8.53, 1.49, 7.7], [4.46, 1.36, 4.53], [2.45, 7.63, 3.22], [9.11, 5.9, 3.54], [5.3, 2.26, 7.14], [7.26, 3.91, 7.83], [7.6, 3.66, 1.31], [9.81, 5.54, 6.19], [0.33, 10.85, 9.23], [3.79, 8.04, 8.26], [10.92, 7.35, 10.1], [10.55, 8.05, 7.32], [10.98, 7.73, 4.62], [9.33, 10.22, 5.4], [8.85, 6.16, 8.72], [3.26, 7.24, 5.8], [6.43, 7.52, 9.3], [8.06, 7.69, 5.36], [7.37, 9.9, 8.0], [9.07, 10.36, 11.05], [1.03, 10.27, 4.27], [1.51, 10.05, 0.66], [5.83, 4.92, 10.28], [5.1, 5.02, 1.72], [9.48, 2.54, 2.52], [8.04, 0.31, 2.67], [6.57, 9.61, 3.92], [7.01, 7.1, 0.71], [9.07, 2.77, 5.3], [3.92, 2.63, 1.77], [1.79, 6.36, 9.08], [4.26, 10.62, 7.34], [6.78, 2.3, 3.8], [0.57, 3.52, 4.95], [10.58, 11.03, 1.97], [5.02, 5.44, 7.77], [0.23, 0.33, 6.7], [6.46, 0.45, 5.67]], "Zr": [[1.88, 3.2, 6.75], [9.39, 4.52, 2.14], [7.26, 2.63, 6.13], [0.15, 0.36, 0.02], [5.55, 3.36, 0.63], [10.45, 1.41, 8.19], [1.98, 3.15, 1.83], [7.39, 9.69, 5.88], [3.14, 6.04, 7.59], [0.01, 9.42, 6.03], [3.54, 6.42, 1.78]]}}, "density": {"method": "The volume that VASP's r²SCAN+rVV10 gave after the learned potential's quench.", "known_error": "It was 4% from the measured density (root mean square) in 45 oxide glasses and dense films.", "g_per_cm3": 6.12}, "thermal_conductivity": {"method": "Calculated by the harmonic theory of Allen and Feldman, in r²SCAN+rVV10 without spin, by our plane-wave PAW DFT code. That relaxed the cell's atoms again at its volume, to 0.003 eV/Å, and found its force constants by perturbation theory, at 500 eV and Γ. They were interpolated to 4×4×4 wavevectors, with the long-ranged forces of the Born charges. A mode's diffusivity sums its couplings to the others by the heat flux, and we gave that sum's delta function a Gaussian's standard deviation of 1.1 meV, which is four spacings of the lower half of the modes. The modes have Bose–Einstein statistics, and the structure is frozen at every temperature. Anharmonicity, the long free paths of sound waves, any electrons' heat and a film's interfaces are left out.", "known_error": "It usually reads low, and it failed its check on films. For about 55 bulk oxide glasses at room temperature, it gave a median 0.8 of the measured value, and 0.65 to 1.1 for eight in ten. About a quarter of those were measured as diffusivities, which we multiplied by our own heat capacities. For 19 oxide and nitride films the median was 0.8 too, but that range was 0.5 to 1.6, and it predicted the changes between one laboratory's films no better than assuming none. In–Zn and In–Ga–Zn oxides read 0.45 to 0.75, and no oxide of Hf or Zr could be checked. Other temperatures are nearly unchecked, and the cold values can be much lower still, as Si₃N₄'s was at 100 K.", "at_300_k_w_per_m_k": 0.798, "along_x_y_and_z_at_300_k_w_per_m_k": [0.843, 0.773, 0.778], "by_temperature_w_per_m_k": {"100 K": 0.382, "150 K": 0.538, "200 K": 0.655, "250 K": 0.739, "300 K": 0.798, "400 K": 0.871, "500 K": 0.911, "600 K": 0.936}}, "dielectric_response": {"method": "Perturbation theory in r²SCAN+rVV10 by our DFT code, on a shifted 2×2×2 mesh, with the ions' part from the harmonic modes at Γ. One soft mode can dominate that part in a cell.", "known_error": "These weren't themselves checked against measurements. In 356 oxide cells both constants were a median 2% above those of a method in VASP, whose static constant erred by about 25% against measured oxides. That one was 1.6 to 1.8 times too high for five of nine films with much La or Zr, and only 0.4 to 0.6 of the four highest measured constants, those of Nb₂O₅, SrTa₂O₆, LaLuO₃ and a bismuth borate.", "electronic_dielectric_constant": 4.09, "static_dielectric_constant": 18.0, "mean_born_charges_e": {"Al": 2.85, "Hf": 4.75, "La": 4.2, "O": -2.41, "Zr": 4.94}}, "run_times": ["r²SCAN+rVV10 relaxation, perturbation theory with a field and Allen–Feldman sums in our DFT code (104 atoms): 711 s on 16 vCPUs (AMD EPYC)."]}